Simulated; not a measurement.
{"formula": "Sc5MgNi6", "space_group": "Immm", "property": "orbital make-up of the electronic states", "method": {"name": "r²SCAN, with Löwdin's projections of the states", "program": "our DFT code", "known_error": "In our tests on 61 crystals, our DFT code and VASP agreed within 0.05 eV on a centre and 1 point on a share nine times in ten, but another choice of orbitals often changes a share by 10 to 60% of itself, and typically moves a centre by 0.1 eV, or by 0.3 for an early metal's d and 0.7 for a metal's p."}, "notes": ["Our DFT code projects the states on free atoms' orbitals, made orthogonal by Löwdin's method, and our own script averages over energy, so counts and shares are approximate.", "A shell's centre is the mean energy of the middle 80% of its filled states, over all its element's atoms, and its marks are the means around their 10% and 90% points. Its count includes its share of the bonds, so a formally empty shell has one too.", "Energies are from the Fermi level, and states are counted down to −12 eV, or −17 for Sc 3d. A shell may have gaps between its marks, so its centre is a mean and needn't be a level. Weight in a distant band can pull a mark far out, and the centre too.", "Densities of states are of both spins, and are converged to about 5%, except beside narrow peaks and in dips. Those at the Fermi level are averaged over about 0.1 eV, so beside a steep edge they take in its tail.", "The rest of the states lies in shells that aren't named, such as most elements' outer s, or in no orbital, as between the atoms. Most metals' empty p shells aren't projected on, so their neighbours' counts and shares take in part of that weight.", "The d shell of Sc is wide enough to take in part of the neighbours' states, so its weight in the filled states and at the Fermi level can be too high."], "values": {"filled_shells": {"Sc 3d": {"electrons_per_atom": 2.0, "centre_eV": -2.19, "lower_mark_eV": -3.7, "upper_mark_eV": -0.4}, "Ni 3d": {"electrons_per_atom": 8.9, "centre_eV": -2.02, "lower_mark_eV": -2.9, "upper_mark_eV": -1.2}}, "states_at_the_fermi_level_per_eV_per_atom": 0.6, "mean_states_per_eV_per_atom_in_ranges_from_the_fermi_level": {"−1.5 to 0 eV": 0.71, "−0.3 to 0 eV": 0.65, "0 to 0.3 eV": 0.6, "0 to 1.5 eV": 0.8}, "shares_at_the_fermi_level_percent": {"Sc 3d": 37, "Ni 3d": 36, "the rest": 28}, "states_at_the_fermi_level_per_eV_per_atom_of_its_element": {"Sc 3d": 0.53, "Ni 3d": 0.43}}, "structure": {"cell": {"a": 4.428, "b": 6.258, "c": 13.259}, "sites": [["Sc", "2a", 0, 0, 0], ["Sc", "4i", 0, 0, 0.34], ["Sc", "4j", 0.5, 0, 0.1688], ["Mg", "2d", 0.5, 0, 0.5], ["Ni", "4h", 0, 0.2646, 0.5], ["Ni", "8l", 0, 0.2437, 0.17]], "relaxed_in": "r²SCAN", "starting_structure": "a calculated one from the Alexandria database"}, "ground_state": {"method": "r²SCAN", "program": "our DFT code", "energy_above_hull_meV_per_atom": 20, "magnetic_order": "none"}, "notes_on_the_results": {"notes": ["Within 1.5 eV of the Fermi level the density of states, per eV and atom and averaged over about 0.1 eV, is highest (2.33) at the lower end of that range. Within 1.5 eV of the Fermi level it is lowest (0.41) at −0.75 eV."]}, "run_times": {"this_property": ["Our DFT code, r²SCAN single point with density of states (12 atoms, 9×9×9 k-mesh, 16×16×16 k-mesh for the density of states): 82 s on 16 vCPUs (AMD EPYC)."]}}